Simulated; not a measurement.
{"formula": "NaMnBr3", "space_group": "Ama2", "property": "band gap", "method": {"name": "HSE06, without phonons or spin–orbit coupling", "program": "dft"}, "notes": ["Whether the gap is direct is judged in the zone of the magnetic cell, which is twice as large as the crystal's primitive cell and folds its bands.", "Excitations within a partly filled d shell can absorb light far below this gap.", "The remaining notes are on the crystal's structure and ground state.", "r²SCAN+U+rVV10 can choose the wrong magnetic order, or give one to a crystal that really has none."], "values": {"band_gap_eV": 4.89, "gap_type": "direct", "least_direct_gap_eV": 4.89, "sizes_of_the_largest_moments_within_atomic_spheres_μB": {"Mn": 4.4}}, "structure": {"cell": {"a": 4.173, "b": 22.173, "c": 6.848}, "sites": [["Na", "4b", 0.25, 0.1724, 0], ["Mn", "4b", 0.25, 0.3803, 0.0582], ["Br", "4b", 0.25, 0.0701, 0.7049], ["Br", "4b", 0.25, 0.2801, 0.2338], ["Br", "4b", 0.25, 0.3924, 0.7014]], "relaxed_in": "r²SCAN+U+rVV10 (U = 1.7 eV on Mn)", "starting_structure": "a calculated one from the Alexandria database"}, "ground_state": {"method": "r²SCAN+U+rVV10", "program": "dft", "energy_above_hull_meV_per_atom": 75, "band_gap_eV": 4.2, "magnetic_order": "antiferromagnetic"}, "notes_on_the_results": {"notes": ["The remaining notes are on the crystal's structure and ground state.", "Another structure of this formula, one built by analogy in space group R-3, lies 52 meV per atom below the crystal."], "on_the_method": {"known_error": "We have no test on such salts of divalent manganese, and in our tests on ten ionic halides without moments, to which it gave 4 to 6 eV, HSE06 was 1.1 to 2.6 eV narrower than the measured band gap."}}, "run_times": {"this_property": ["HSE06 single point with band energies (20 atoms, 15 k-points, bands at 5 k-points, spin-polarised): 87 s on 16 vCPUs (Intel Xeon)."]}}